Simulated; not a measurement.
{"formula": "ZnO", "space_group": "Fm-3m", "property": "band gap", "method": {"name": "HSE06, without phonons or spin–orbit coupling, but for the values that name the coupling", "program": "dft", "known_error": "In our tests on 31 oxides and halides of Zn, Cd, Ga, In, Ge, Sn or Sb, HSE06's gap was nearly always narrower than the measured one, by 0.55 eV on average."}, "notes": ["The remaining notes are on the crystal's structure and ground state.", "A real form can lie above another if it is made at high pressure or temperature. DFT can also misrank two forms, as r²SCAN puts rutile above anatase, and hcp Co above bcc."], "caution": "The crystal's structure or ground state is in some doubt; see the notes after the results.", "structure": {"cell": {"a": 4.267}, "sites": [["Zn", "4a", 0, 0, 0], ["O", "4b", 0.5, 0.5, 0.5]], "relaxed_in": "r²SCAN", "starting_structure": "a calculated one from the Materials Project"}, "values": {"band_gap_eV": 2.74, "gap_type": "indirect", "valence_top_at": "L", "conduction_bottom_at": "Γ", "least_direct_gap_eV": 3.96, "least_direct_gap_at": "Γ", "band_gap_with_spin_orbit_eV": 2.73}, "measured": ["Measured on ZnO (wurtzite, P63mc): band gap 3.35 eV (300 K, direct).", "Measured on ZnO (P63mc): band gap 3.2 eV (bulk).", "Measured on ZnO (phase not stated): band gap 3.35 eV (bulk literature value).", "Measured on ZnO (P63mc): band gap 3.44 eV (0 K, direct)."], "ground_state": {"method": "r²SCAN", "program": "dft", "energy_above_hull_meV_per_atom": 103, "band_gap_eV": 1.57, "magnetic_order": "none"}, "notes_on_the_results": {"notes": ["The gap with spin–orbit coupling is HSE06's, less the 0.01 eV that the coupling takes from the gap in r²SCAN on this structure.", "The remaining notes are on the crystal's structure and ground state.", "The crystal lies 103 meV per atom above another structure of this formula, a measured one (COD 2300450) in space group P6_3mc."]}, "run_times": {"this_property": ["HSE06 single point with band energies (2 atoms, 432 k-points, bands at 1 k-point): 5 s on 16 vCPUs (AMD EPYC).", "r²SCAN+SOC single point with band energies (2 atoms, 432 k-points, with a search for the band edges): 3 s on 4 vCPUs (AMD EPYC).", "Together these used 92 vCPU-seconds.", "Of these, the runs added for a study of the band edges with spin–orbit coupling used 12 vCPU-seconds."]}}